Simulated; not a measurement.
{"formula": "Fr2Ag2ZrSe4", "space_group": "C222", "property": "electric field gradients and quadrupole couplings", "method": {"name": "r²SCAN+rVV10", "program": "dft", "known_error": "In our tests on 74 crystals, 83 quadrupole couplings of various elements lay typically 10% from the measured ones, and within 25% four times in five, though small ones can be far off."}, "notes": ["The gradients are for atoms at rest. Vzz is the tensor's principal value of largest size. A coupling is the size of eQVzz/h, for the isotope's tabulated quadrupole moment Q (Stone, IAEA, INDC(NDS)-0833, 2021). A site's number counts its element's sites in the structure's order.", "We haven't compared a gradient at Fr with measurement, so the known error doesn't cover it.", "The values leave out spin–orbit coupling.", "The remaining notes are on the crystal's structure and ground state.", "Nearly all the compounds of Fr from which the hull is built are copies of like elements' compounds, so a missing competing phase is likelier than usual.", "r²SCAN+rVV10 puts Cu's and Ag's filled d levels too high, so such a compound's gap is typically 0.6 to 1.1 eV too narrow, and can close."], "caution": "Some of these results are doubtful; see the notes after them.", "values": {"sites": {"Fr": {"Vzz_1e21_V_per_m2": -9.19, "asymmetry": 0.4}, "Ag1": {"Vzz_1e21_V_per_m2": -3.09, "asymmetry": 0.76}, "Ag2": {"Vzz_1e21_V_per_m2": -3.11, "asymmetry": 0.82}, "Zr": {"Vzz_1e21_V_per_m2": -0.184, "asymmetry": 0.1, "Vzz_axis": "along a", "isotope": "91Zr", "quadrupole_coupling_size_MHz": 0.783, "highest_NQR_line_MHz": 0.234}, "Se": {"Vzz_1e21_V_per_m2": 11.1, "asymmetry": 0.7}}}, "structure": {"cell": {"a": 6.303, "b": 14.521, "c": 6.296}, "sites": [["Fr", "4k", 0.25, 0.25, 0.2694], ["Ag", "2a", 0, 0, 0], ["Ag", "2c", 0.5, 0, 0.5], ["Zr", "2b", 0, 0.5, 0], ["Se", "8l", 0.2335, 0.3976, 0.7683]], "relaxed_in": "r²SCAN+rVV10", "starting_structure": "a guess, made by putting other elements into another crystal's structure, with its cell estimated from like compounds, by learned potentials and a fit to DFT's volumes"}, "ground_state": {"method": "r²SCAN+rVV10", "program": "dft", "energy_above_hull_meV_per_atom": 0, "magnetic_order": "none"}, "notes_on_the_results": {"notes": ["Where the asymmetry is near 1, Vzz's sign and axis say little."]}, "run_times": {"this_property": ["r²SCAN+rVV10 single point with electric field gradients (9 atoms, 144 k-points): 1.9 min on 4 vCPUs (Intel Xeon)."]}}